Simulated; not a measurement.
{"formula": "Sc5NbRu6", "space_group": "Immm", "property": "optical response and colour of a metal", "method": {"name": "r²SCAN", "program": "dft", "known_error": "In our tests on 21 metals, its reflectance near 633 nm missed the measured one by 4 percentage points in the median, but by 19 to 28 in copper, TiN and AuAl₂, and in an earlier test by 38 in VN."}, "notes": ["The spectrum is that of independent particles, without local fields or spin–orbit coupling. The free electrons' damping isn't calculated, but taken as 0.1 eV. The transitions between bands are smeared by 0.1 eV, and their lifetimes, which would smooth peaks and dips, are left out.", "A reflectance is a flat surface's at normal incidence, and the colour is that of its mirror reflection in daylight. They and ε are means over polarisations. The film is free-standing and has that mean ε, and the sunlight is AM1.5G. The sphere is far smaller than the wavelength, and a value for a range is a mean over photon energy.", "The lowest plasmon is taken as the first energy at which ε₁ rises through zero with an ε₂ under 2, or under 5 if that zero is sharp. The strongest peak of energy loss can lie far higher. Over 8 eV ε₁ often grazes zero, so the plasmon can be many eV wide, and another zero could have counted. Its energy hasn't been tested against measurement."], "structure": {"cell": {"a": 4.507, "b": 6.381, "c": 13.482}, "sites": [["Sc", "2a", 0, 0, 0], ["Sc", "4i", 0, 0, 0.3313], ["Sc", "4j", 0.5, 0, 0.166], ["Nb", "2d", 0.5, 0, 0.5], ["Ru", "4h", 0, 0.2398, 0.5], ["Ru", "8l", 0, 0.2555, 0.1623]], "relaxed_in": "r²SCAN", "starting_structure": "a calculated one from the Alexandria database"}, "values": {"unscreened_plasma_energy_of_free_electrons_eV": 5.84, "least_unscreened_plasma_energy_over_polarisations_eV": 5.6, "polarisation_of_plasmon_and_onset": "along b", "lowest_plasmon_eV": 11.33, "interband_onset_eV": null, "reflectance_percent": {"450 nm": 47, "550 nm": 48, "633 nm": 48, "650 nm": 47}, "permittivity_at_633_nm": {"ε1": 7.6, "ε2": 19}, "interband_ε2": {"0.5 eV": 41, "0.75 eV": 21, "1 eV": 8.1, "1.25 eV": 5.6, "1.5 eV": 12, "2 eV": 18, "3 eV": 18, "5 eV": 14}, "colour_CIELAB": {"L*": 75, "a*": 0, "b*": 1, "C*": 1}, "sunlight_absorbed_by_an_opaque_piece_percent": 43, "daylight_through_a_10_nm_film_percent": 24, "width_of_hyperbolic_range_eV": 0.0, "absorption_of_a_small_sphere_in_water_um2_per_um3": {"400 to 700 nm": 11, "700 to 1350 nm": 8.3}, "mean_interband_ε2_from_800_to_2500_nm": 15}, "ground_state": {"method": "r²SCAN", "program": "dft", "energy_above_hull_meV_per_atom": 0, "magnetic_order": "none"}, "notes_on_the_results": {"notes": ["The free electrons' plasma energy is 5.84 eV (5.6 along a, 6.3 along b and 5.6 along c). The plasmon is given for light polarised along b, where the crystal conducts best. That polarisation's ε₁ first rises through zero at 1.35 eV, but with an ε₂ of 7.9 that is too damped to count as a plasmon. The lowest zero that is sharp, or has little loss, is the plasmon at 11.33 eV.", "Up to 8 eV, the mean ε₂ of the transitions between bands has a local peak of 22 at 3.8 eV. For light polarised along b, the ε₂ of the transitions between bands is already over 1 at 0.3 eV, the lowest energy that is looked at, so no onset is given. A clear window, in which it stays under 1 just above the plasmon, is looked for only where the plasmon lies under 5 eV.", "At 633 nm, depending on the polarisation, it reflects 46% along a, 49% along b and 48% along c, a contrast of 3 points.", "Between 0.5 and 5 eV, a small sphere of it in water absorbs with its most prominent peak at 1.32 eV, where its cross-section for each volume is 18 μm² per μm³ and ε is −2.2 + 7.2i for the polarisation that absorbs most. By 5 eV that cross-section has risen further, to 37. The sphere's plasmon needs ε₁ near −3.5 and a small ε₂.", "From 3.88 eV to 3.95 eV, ε₁ is negative for one polarisation and positive for another. But to count as hyperbolic it has to be larger in size than ε₂ in both, and no such range is 0.05 eV wide. Within that stretch it comes nearest at 3.91 eV, where ε is 0.50 + 22i along a, 0.62 + 22i along b and −0.57 + 21i along c."]}, "run_times": {"this_property": ["r²SCAN single point with independent-particle optics (12 atoms, 320 k-points, 160-point k-mesh for the optics, 203 bands, k·p interpolation between the k-points): 4.2 min on 4 vCPUs (AMD EPYC)."]}}